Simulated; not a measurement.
{"formula": "Dy2O3", "space_group": "Ia-3", "property": "a dopant's or impurity's charge states, levels and formation energy", "of": {"defect": "Er on Dy's site", "site": ["Dy", "8a", 0, 0, 0]}, "series": ["Guests on Dy's site in Dy2O3 (Ia-3)", "Er on Dy's site in different crystals"], "results": {"r²SCAN": {"method": {"name": "r²SCAN supercell at one k-point, searched from several starting structures in PBEsol, corrected for its size, and set against HSE06's band edges, with the energies of the states that are stable or nearly so from a larger supercell of 160 atoms, with the 4f electrons of Er held in the core, as many as Er³⁺ has", "program": "VASP 6.6.1 for the supercells and the alignment of the band edges, and our DFT code for the host's permittivities, gap in HSE06 and competing phases, with our own scripts for the search, the relaxations and the size correction", "known_error": "As it's run here, against 16 measured levels of s and p elements on a site (12 in Si or Ge), this method was 0.09 eV off on average, or 7% of the gap (34% at worst), where guessing mid-gap is 31% off. That passed our mark. It gave no value for 2 more. The tests of the method as it's run here weren't blind: the calculation, and our rules for which values count, were refined after results on those cases had been seen, though nothing was fitted to them. Any level at which the 4f shell of Er gains or loses an electron is missing, and so is any charge that needs one. Formation energies were checked only for 8 interstitial 3d metals in Si, and were 0.43 eV (16%) from measured ones on average, and mostly too low.", "formation_energies": "They are VASP's, all raised by 0.03 eV, which is our DFT code's difference from it on single points at a charge of 0, each with its own elements. That is because VASP's PAW files here are lighter. For these runs in our DFT code, VASP's structures were stretched evenly by 0.67% in length, to its own lattice for this crystal."}, "values": {"host_band_gap_in_HSE06_eV": 5.45, "stable_charges": [0], "transition_levels": [], "formation_energy_with_fermi_level_at_valence_band_top_eV": {"0": -0.11, "-2": 11.24}, "formation_energy_with_fermi_level_in_mid_gap_eV": -0.11, "growth_for_these_energies": {"chemical_potentials_from_elements_at_0_K_eV": {"Er": 0.0, "Dy": 0.0}}}, "bader_charges": {"method": "Bader's partition of r²SCAN's density in our DFT code, on VASP's structures and spins, in units of e. They are usually much smaller than formal charges. For these runs in our DFT code, VASP's structures were stretched evenly by 0.67% in length, to its own lattice for this crystal.", "by_the_cell's_charge": {"0": {"guest": 2.19, "atom_that_it_replaces": 2.17, "nearest_neighbours": [{"element": "O", "count": 6, "mean_charge": -1.44, "in_the_perfect_crystal": -1.44}]}}}, "second_code": {"method": "Our DFT code repeated the stable states in r²SCAN as single points on VASP's structures and spins, with its own PAW files and its own energies of the elements. It then searched each for a lower electronic state, with the spin free and the atoms held. The structures, the band edges, any change in a larger supercell and any hydrogen-like estimate are taken from the first calculation, so those aren't checked. For these runs in our DFT code, VASP's structures were stretched evenly by 0.67% in length, to its own lattice for this crystal. For a localised carrier only the closed shell at its structure was repeated, since its energy is taken from that.", "formation_energy_from_the_elements_in_mid_gap": {"VASP_eV": -0.13, "dft_eV": -0.11, "difference_as_percent": 20.9}, "search_by_charge": {"0": "It found no state more than 0.05 eV lower."}}}, "HSE06": {"method": {"name": "HSE06 supercell at one k-point, with the atoms relaxed from where r²SCAN left them after a search in PBEsol, and corrected for its size, with r²SCAN's changes of energy in a larger supercell of 160 atoms, with the 4f electrons of Er held in the core, as many as Er³⁺ has", "program": "Our DFT code, after the semilocal runs in VASP 6.6.1, with our own scripts for the search, the relaxations and the size correction", "known_error": "As it's run here, against 18 measured levels of s and p elements on a site (13 in Si or Ge), this method was 0.08 eV off on average, or 9% of the gap (36% at worst), and mostly too high, where guessing mid-gap is 32% off. That passed our mark. The tests of the method as it's run here weren't blind: the calculation, and our rules for which values count, were refined after results on those cases had been seen, though nothing was fitted to them. Any level at which the 4f shell of Er gains or loses an electron is missing, and so is any charge that needs one."}, "values": {"stable_charges": null, "transition_levels": null}}, "DD-RSH-CAM": {"method": {"name": "DD-RSH-CAM supercell at one k-point, with the atoms relaxed from where r²SCAN left them after a search in PBEsol, and corrected for its size, with r²SCAN's changes of energy in a larger supercell of 160 atoms, with the 4f electrons of Er held in the core, as many as Er³⁺ has", "program": "Our DFT code, after the semilocal runs in VASP 6.6.1, with our own scripts for the search, the relaxations and the size correction", "known_error": "As it's run here, against 16 measured levels of s and p elements on a site (13 in Si or Ge), this method was 0.10 eV off on average, or 10% of the gap (42% at worst), and mostly too high, where guessing mid-gap is 31% off. That passed our mark. It gave no value for 2 more. The tests of the method as it's run here weren't blind: the calculation, and our rules for which values count, were refined after results on those cases had been seen, though nothing was fitted to them. Any level at which the 4f shell of Er gains or loses an electron is missing, and so is any charge that needs one."}, "values": {"host_band_gap_eV": 6.73, "stable_charges": null, "transition_levels": [{"charges": "+1/0", "above_valence_band_eV": null, "below_conduction_band_eV": null}, {"charges": "0/-2", "above_valence_band_eV": null, "below_conduction_band_eV": null}]}}}, "agreement": "This defect has settled charges or levels only in r²SCAN, so no other functional confirms them.", "formation_energy_from_the_elements_in_mid_gap": {"about": "The guest comes from its element at 0 K, and any atom that it replaces returns to its own, so no compound limits their chemical potentials. The Fermi level is in the middle of HSE06's gap, and each method has its own lowest charge there. The elements have r²SCAN's structures and magnetic orders in each method, but for weak moments and moves worth under 0.05 eV, and any change that r²SCAN found in a larger supercell is added in each. Unless it's noted otherwise, the r²SCAN and rev-vdW-DF2 values are VASP's, shifted by our DFT code's difference from it on single points in r²SCAN. The HSE06 value comes from the same code and supercells as its levels, with no dispersion forces. The rev-vdW-DF2 value comes from single points in VASP on r²SCAN's structures and spins, at each charge within 0.5 eV of the lowest in r²SCAN. HSE06's and rev-vdW-DF2's formation energies haven't been checked against measurements. The 4f electrons of Dy and Er are held in the core, in the metal too, which may move all these values alike by some tenths of an eV.", "r²SCAN": {"program": "VASP, shifted towards our DFT code", "charge": 0, "energy_eV": -0.11}, "HSE06": {"no_value": "It isn't settled in this method."}, "rev-vdW-DF2": {"program": "VASP, shifted towards our DFT code", "charge": 0, "energy_eV": -0.1}, "agreement": {"on_the_sign": "too near zero to tell", "spread_eV": 0.01, "spread_as_percent_of_the_mean_size": 10}}, "explaining_quantities": {"about": "These are for the first supercell, and the charges that came out stable, except those whose energy is only an estimate. Each functional relaxes from the last one's structure, and stops once it's predicted to gain under 8 meV more (16 in r²SCAN, after its first step), so distances may be a few hundredths of an Å off its own minimum, or still the last one's. One k-point can split bonds that should be equal, by as much as 6% for a soft centre in a narrow gap, and so a splitting of that size doesn't show a real distortion. A guest's move off its site may be false too. Orbitals are Kohn–Sham ones at the supercell's one k-point, which misses the band edges, and count from that functional's own valence-band top with no correction for the cell's charge, so they aren't transition levels. The nearest atoms needn't all be bonded.", "host_band_edges_on_r²SCAN's_structure_with_the_mean_potentials_aligned": {"r²SCAN": {"valence_band_top_eV": 0.0, "conduction_band_bottom_eV": 4.52}, "HSE06": {"valence_band_top_eV": -0.75, "conduction_band_bottom_eV": 4.7}}, "host_static_permittivity_in_r²SCAN_principal_values": [12.7, 12.7, 12.7], "r²SCAN": {"moments_and_shares": "within VASP's atomic spheres", "nearest_atoms_of_the_replaced_atom_Å": {"O": [2.28, 2.28, 2.28, 2.28, 2.28, 2.28]}, "by_charge": {"+1": {"is_settled": false, "nearest_atoms_Å": {"O": [2.18, 2.24, 2.25, 2.25, 2.27, 2.38]}, "guest_off_its_site_Å": 0.1, "largest_move_of_a_host_atom_Å": 0.13, "percent_of_the_trapped_carrier_on_the_guest": 1}, "0": {"no_atom_moved_in_this_functional": true, "nearest_atoms_Å": {"O": [2.26, 2.26, 2.26, 2.26, 2.26, 2.26]}, "guest_off_its_site_Å": 0.0, "largest_move_of_a_host_atom_Å": 0.02, "the_cell's_moment_μB": 0, "highest_filled_orbital": {"eV": -0.03, "percent_on_the_guest": 0}, "lowest_empty_orbital": {"eV": 4.91, "percent_on_the_guest": 4}}}}, "HSE06": {"moments_and_shares": "Hirshfeld's and Voronoi's, in our DFT code", "nearest_atoms_of_the_replaced_atom_Å": {"O": [2.28, 2.28, 2.28, 2.28, 2.28, 2.28]}, "by_charge": {"+2": {"is_settled": false, "nearest_atoms_Å": {"O": [2.13, 2.13, 2.25, 2.25, 2.27, 2.27]}, "guest_off_its_site_Å": 0.34, "largest_move_of_a_host_atom_Å": 0.89, "the_cell's_moment_μB": 0, "highest_filled_orbital": {"eV": -0.08, "percent_on_the_guest": 0}, "lowest_empty_orbital": {"eV": 4.78, "percent_on_the_guest": 1}}, "0": {"is_settled": false, "no_atom_moved_in_this_functional": true, "nearest_atoms_Å": {"O": [2.26, 2.26, 2.26, 2.27, 2.27, 2.27]}, "guest_off_its_site_Å": 0.0, "largest_move_of_a_host_atom_Å": 0.02, "the_cell's_moment_μB": 0, "highest_filled_orbital": {"eV": -0.04, "percent_on_the_guest": 0}, "lowest_empty_orbital": {"eV": 5.88, "percent_on_the_guest": 2}}}}, "DD-RSH-CAM": {"moments_and_shares": "Hirshfeld's and Voronoi's, in our DFT code", "nearest_atoms_of_the_replaced_atom_Å": {"O": [2.28, 2.28, 2.28, 2.28, 2.28, 2.28]}, "by_charge": {"+2": {"is_settled": false, "nearest_atoms_Å": {"O": [2.13, 2.13, 2.23, 2.24, 2.27, 2.27]}, "guest_off_its_site_Å": 0.34, "largest_move_of_a_host_atom_Å": 0.91, "the_cell's_moment_μB": 0, "highest_filled_orbital": {"eV": -0.08, "percent_on_the_guest": 0}, "lowest_empty_orbital": {"eV": 6.46, "percent_on_the_guest": 1}}, "+1": {"is_settled": false, "nearest_atoms_Å": {"O": [2.17, 2.24, 2.25, 2.25, 2.27, 2.41]}, "guest_off_its_site_Å": 0.13, "largest_move_of_a_host_atom_Å": 0.17, "the_cell's_moment_μB": 1, "moment_on_the_guest_μB": 0.01, "highest_filled_orbital": {"eV": -0.07, "percent_on_the_guest": 0}, "lowest_empty_orbital": {"eV": 3.36, "percent_on_the_guest": 1}}, "0": {"is_settled": false, "no_atom_moved_in_this_functional": true, "nearest_atoms_Å": {"O": [2.26, 2.26, 2.26, 2.26, 2.26, 2.26]}, "guest_off_its_site_Å": 0.0, "largest_move_of_a_host_atom_Å": 0.02, "the_cell's_moment_μB": 0, "highest_filled_orbital": {"eV": -0.04, "percent_on_the_guest": 0}, "lowest_empty_orbital": {"eV": 7.17, "percent_on_the_guest": 1}}, "-2": {"is_settled": false, "nearest_atoms_Å": {"O": [2.26, 2.26, 2.26, 2.35, 2.35, 2.35]}, "guest_off_its_site_Å": 0.21, "largest_move_of_a_host_atom_Å": 0.23, "the_cell's_moment_μB": 0, "highest_filled_orbital": {"eV": 5.43, "percent_on_the_guest": 12}, "lowest_empty_orbital": {"eV": 7.24, "percent_on_the_guest": 2}}}}}, "structure": {"host": {"relaxed_in": "r²SCAN", "relaxed_by": "VASP 6.6.1", "cell": {"a": 10.599}, "sites": [["Dy", "8a", 0, 0, 0], ["Dy", "24d", 0.2823, 0, 0.25], ["O", "48e", 0.0986, 0.1412, 0.6295]], "starting_structure": "a calculated one from the Materials Project"}, "defect_in_r²SCAN": {"supercell_vectors_Å": [[0.0, 0.0, -10.599], [0.0, 10.599, 0.0], [10.599, 0.0, 0.0]], "the_16_nearest_atoms_from_the_guest_by_charge_Å": {"+1, not settled": [["O", -1.01, 1.43, 1.31], ["O", -1.45, -1.41, 0.96], ["O", -1.33, 0.96, -1.53], ["O", 1.52, 1.25, -1.1], ["O", 1.4, -1.1, 1.4], ["O", 1.0, -1.65, -1.39], ["Dy", -2.28, -0.07, 2.59], ["Dy", -2.63, 2.25, -0.06], ["Dy", 0.02, 2.58, -2.37], ["Dy", 0.03, -2.71, 2.24], ["Dy", 2.38, -0.01, -2.76], ["Dy", 2.74, -2.4, 0.0], ["Dy", 0.03, 2.59, 2.93], ["Dy", 2.68, 2.92, -0.06], ["Dy", 3.02, -0.06, 2.59], ["Dy", -2.96, -0.07, -2.71]], "0": [["O", 1.03, -1.48, -1.37], ["O", -1.03, 1.48, 1.36], ["O", 1.48, 1.37, -1.03], ["O", -1.37, 1.03, -1.48], ["O", 1.37, -1.03, 1.49], ["O", -1.49, -1.36, 1.03], ["Dy", 2.3, 0.0, -2.64], ["Dy", 0.0, -2.64, 2.3], ["Dy", 2.64, -2.3, 0.0], ["Dy", 0.0, 2.64, -2.3], ["Dy", -2.3, 0.0, 2.64], ["Dy", -2.64, 2.3, 0.0], ["Dy", 2.65, 2.99, 0.0], ["Dy", -2.65, -2.99, 0.0], ["Dy", 0.0, -2.65, -2.99], ["Dy", 2.99, 0.0, 2.65]]}}}, "notes": {"on all the methods": ["Charges from +2 to −2 were calculated, in a supercell of 80 atoms whose images lie 10.6 Å apart. There, at one mean-value k-point, away from Γ, VASP relaxed 75 defect structures with PBEsol, and then, with r²SCAN, the best at each charge that the defect held. A relaxation stops, often at its first step in the second functional, once it is predicted to gain under 4 meV more in the first or 8 meV in the second (16 after its first step), and that gain is counted. One that runs out of steps may have up to 50 meV left. The size correction (after Kumagai and Oba) uses a static permittivity of 12.7. Of the structures in PBEsol, 28 began from random distortions on the reported site, at charges of +2, 0 and −2, and 18 of these came to no usable end. Where PBEsol left other forms near the best there, the lowest few were relaxed in r²SCAN too. Last, two in PBEsol began from the best structure of a nearby charge. That stage found no clearly lower state that is counted. Each of two sites of Dy had its own search through the charges. The numbers here are for the site Dy1, on which the defect costs least in r²SCAN, to within 0.1 eV, in mid-gap.", "An electron that might trap itself beside it wasn't sought.", "An element's sites are numbered in the order in which the structure lists them.", "Every value leaves out spin–orbit coupling, which in r²SCAN narrows the host's gap by 0.02 eV (0%).", "The host was relaxed with its symmetry kept. On a coarser k-mesh that both codes took, VASP's gap with the supercell's PAW files differs from our DFT code's in HSE06 by +0.041 eV (+0.7%), and in DD-RSH-CAM by +0.044 eV (+0.7%). The conduction-band bottom is set by our DFT code's gap, so depths below it from VASP's cells would change by as much against VASP's own.", "DD-RSH-CAM's share of exact exchange comes from the electronic permittivity in r²SCAN, and wasn't made self-consistent. Fitted to the screening in the random-phase approximation on r²SCAN's bands, its inverse range is 1.41 Å⁻¹.", "The search can still miss a lower structure. In 91 settled defects of a random sample, twelve further random starting structures at each charge that they held lowered the least energy at some Fermi level by over 0.1 eV in 11, in r²SCAN's first supercell. The median of those falls was 0.4 eV (17% of the gap), and the largest 1.9 eV. Counting unstable charges too, 27 of 424 states fell by over 0.1 eV. This record's values include no such further random structures.", "Our DFT code ran the hybrids, and any G₀W₀, on VASP's lattice, where its own r²SCAN has this crystal under a pressure of 3.3 GPa. ", "To scale any error here, 0.1 eV is 1.8% of this crystal's gap in HSE06. The tests and other runs of ours that the methods' notes cite mostly used earlier builds of the programs."], "on r²SCAN": ["Aligned by the mean electrostatic potential, HSE06's valence-band top lies 0.75 eV below r²SCAN's, and its conduction-band bottom 0.18 eV above r²SCAN's, whose gap is 4.52 eV with the supercell's settings. The 4f electrons of Dy are held in the core, so any band edge, level or trapping that they would bring is left out. Unless it is said below, a deep level stays put while those edges move, so its depth changes by that edge's shift.", "With r²SCAN, VASP also relaxed the states that are stable or nearly so in a larger supercell, of 160 atoms whose images lie 15.0 Å apart, and corrected them likewise. That changed their energies by −0.01 eV at +1 with the hole trapped and 0.00 eV at 0. The results include those changes, while the structures and the relaxation that follows a capture are the first cell's. Any other charge takes the change of the nearest one that was repeated without a trapped carrier. Counting from the valence-band top, the first cell alone gave (+1/0) at 0.49 eV. Not all of that is settled.", "No negative state was found to be stable in the gap (though the crossing (0/−2) lies only 0.22 eV inside the conduction band).", "At a charge of 0, it has 6 O at 2.26 Å, where Dy had 6 O at 2.28 Å. At a charge of +1 the defect has the localised hole. 60% of its orbital is on one O, with 9% on another O nearby. The first O's 3 bonds to Dy, of 2.25 to 2.34 Å, lengthen by between 0.06 and 0.21 Å, and its bond to Er, of 2.26 Å, lengthens by 0.12 Å.", "At a charge of +2 it or the atoms near it can rearrange, but the best such structure that was found misses being stable by 0.43 eV where it comes nearest: it has 6 O at 2.13 to 2.27 Å, where Dy had 6 O at 2.28 Å, and lies 0.3 Å off the site, and one O atom has moved 0.8 Å off its site, and two O have formed a bond of 1.57 Å.", "The following capture's numbers are only for information, and aren't settled, since the energy of one of its two charges isn't. At a charge of +1 the defect can capture an electron from the conduction-band bottom, which frees 4.95 eV. The atoms then move, by 2.8 amu^½ Å in mass-weighted distance, and give 0.95 eV to phonons, so the emission peaks at 4.00 eV. Of that relaxation, 0.30 eV is the correction for the cell's size, mostly for the ions' polarisation beyond it. The motion and its forces are only those within the cell. By the forces that set off that motion, the phonons' mean energy is 45 meV, and so the Huang–Rhys factor is 21. That makes the band 0.48 eV wide at half its height in the cold, and 0.58 eV at 300 K. The two states' parabolas cross 4.2 eV up, which is the classical barrier to capture without light. Any error in HSE06's gap passes into these energies.", "The 4f electrons of Er are held in the core, so any band edge, level or trapping that they would bring is left out.", "The levels on the other site are only for information, and are from r²SCAN's energies in the first supercell, counted from HSE06's valence-band top. On Dy2 it costs 0.01 eV more in mid-gap, and has (+2/+1) unsettled at 0.25 eV; (+1/0) at 0.54 eV.", "A hole traps itself beside it by 0.50 eV, and in the perfect crystal by 0.48 eV, so the defect hardly binds it, and the energy and levels at a charge of +1 aren't counted.", "These numbers aren't settled, and are only for information. With the Fermi level at the valence-band top, the formation energy came out at −0.18 eV at a charge of +2 and −0.61 eV at +1. A localised carrier's energy is from an orbital of the distorted cell without it, and moves with its band edge from r²SCAN to HSE06. Counted from the valence-band top, the runs put the level (+1/0) at 0.50 eV.", "HSE06 often makes so wide a gap too narrow, by a few tenths of an eV or, in the widest, by over 2 eV, so levels may lie further from one edge or both than is given, and one just inside the true gap may be missed. The edges' error also passes into the formation energies of charged states, and of those with a shallow or localised carrier.", "The formation energies count from the elements at 0 K, and not from a real growth, since a compound that limits that is held out so that predictions can be checked on it. So they don't tell how readily the defect forms, and may be below zero.", "Only the nearest neighbours are listed, so longer bonds may be left out."], "on HSE06": ["Our DFT code then relaxed the perfect cell and four of the defect's structures in HSE06, on the same lattice. The perfect cell's atoms hardly moved. The valence-band top and the gap of 5.46 eV are HSE06's by our DFT code for the crystal's own cell, whose atoms were relaxed likewise, but on a k-mesh and with its symmetry kept. That widened the gap by 0.01 eV. The 4f electrons of Dy are held in the core, so any band edge, level or trapping that they would bring is left out.", "At each structure's end our DFT code searched for a lower electronic state, with the net spin free. The atoms were held in that search, so it can miss a state that is lower only once they have moved. For the states that count it found none more than 0.03 eV lower.", "With r²SCAN, VASP also relaxed the states that are stable or nearly so in a larger supercell, of 160 atoms whose images lie 15.0 Å apart, and corrected them likewise. That changed their energies by −0.01 eV at +1 and 0.00 eV at 0. HSE06 wasn't run in that cell, and its energies at those charges are given the same changes. Any other charge takes the change of the nearest one that was repeated without a trapped carrier. Where its own hole is spread and not trapped, that state takes the change of the one without it.", "Its levels in HSE06 aren't settled, since the study in r²SCAN, with self-interaction taken out, traps a hole on it, and the hybrid binds it less than that study does, and by under 0.6 eV if at all, starting from a structure from that study.", "Counting from the valence-band top, the study from r²SCAN's energies, in HSE06's gap of 5.45 eV on r²SCAN's structure, has (+1/0) at 0.50 eV. That study's energy at a charge of +1 isn't plain r²SCAN's, whose self-interaction tends to spread a carrier. The trapped hole's energy is taken from its orbital, as calculated in the same structure without that carrier. Not all of that study's levels are settled.", "These further numbers aren't settled. By HSE06's own states, at +2, +1, 0 and −2, (+2/+1) lies 0.04 eV above the valence-band top, and (+1/0) lies 0.11 eV above the valence-band top."], "on DD-RSH-CAM": ["Our DFT code then relaxed the perfect cell and four of the defect's structures in DD-RSH-CAM, on the same lattice. The perfect cell's atoms hardly moved. The valence-band top and the gap of 6.73 eV are DD-RSH-CAM's by our DFT code for the crystal's own cell, whose atoms were relaxed likewise, but on a k-mesh and with its symmetry kept. That narrowed the gap by 0.01 eV. The 4f electrons of Dy are held in the core, so any band edge, level or trapping that they would bring is left out. DD-RSH-CAM's share of exact exchange falls from 100% at short range to 25% at long range, which is the inverse of the crystal's electronic permittivity, and is half way between at 0.3 Å.", "The study in r²SCAN has these doubts. A hole traps itself beside it by 0.50 eV, and in the perfect crystal by 0.48 eV, so the defect hardly binds it, and the energy and levels at a charge of +1 aren't counted. The hybrid started only from its structures, so a level beside a charge of +1 isn't settled here either.", "At a charge of +2, some of the holes are in a bond between the host's own O atoms. In DD-RSH-CAM the lowest such bond that we found in the perfect crystal, calculated likewise, has its own level (+2/0) 1.36 eV above the valence-band top. The defect's state in DD-RSH-CAM lies 0.66 eV higher than it would with such holes in such bonds far away (by that bond's energy in the first supercell), so they are taken as the host's, and that method counts no charge from +2 up. Whether a charge more positive than +1 is stable isn't known.", "At each structure's end our DFT code searched for a lower electronic state, with the net spin free. The atoms were held in that search, so it can miss a state that is lower only once they have moved. For the states that count it found none more than 0.03 eV lower.", "With r²SCAN, VASP also relaxed the states that are stable or nearly so in a larger supercell, of 160 atoms whose images lie 15.0 Å apart, and corrected them likewise. That changed their energies by −0.01 eV at +1 and 0.00 eV at 0. DD-RSH-CAM wasn't run in that cell, and its energies at those charges are given the same changes. Any other charge takes the change of the nearest one that was repeated without a trapped carrier. Where its own hole is spread and not trapped, that state takes the change of the one without it.", "As the Fermi level rises through the gap, the defect's charge seems to go from +2 to +1, then 0, then −2. (+2/+1) isn't settled, and came out 0.86 eV above the valence-band top and 5.87 eV below the conduction-band bottom. (+1/0) isn't settled, and came out 1.22 eV above the valence-band top and 5.51 eV below the conduction-band bottom. (0/−2) isn't settled: at a charge of −1, its hole might trap itself in so polar a crystal, and no distortion that would trap it was calculated. Whatever that state's energy, the charges 0 and −2 cross 6.65 eV above the valence-band top and 0.08 eV below the conduction-band bottom. The charge of 0 may not be stable at all, since the state at a charge of −1 may lie lower.", "Counting from the valence-band top, the study from r²SCAN's energies, in HSE06's gap of 5.5 eV, has (+1/0) at 0.50 eV. That puts (+1/0) 4.95 eV below HSE06's conduction-band bottom. That study's energy at a charge of +1 isn't plain r²SCAN's, whose self-interaction tends to spread a carrier. The trapped hole's energy is taken from its orbital, as calculated in the same structure without that carrier. Not all of that study's levels are settled.", "At a charge of 0, it has 6 O at 2.26 Å, where Dy had 6 O at 2.28 Å. At a charge of +1, with one unpaired electron and 83% of the atoms' spin on one O, it has 6 O at 2.17 to 2.41 Å, where Dy had 6 O at 2.28 Å. At a charge of +2, it has 6 O at 2.13 to 2.27 Å, where Dy had 6 O at 2.28 Å, and lies 0.3 Å off the site, and one O atom has moved 0.9 Å off its site, and two O have formed a bond of 1.47 Å. At a charge of −2, it has 6 O at 2.26 to 2.35 Å, where Dy had 6 O at 2.28 Å.", "The defect's own relaxation in DD-RSH-CAM gained 0.10 eV at +2, 0.05 eV at +1, 0.00 eV at 0 and 0.01 eV at −2. With self-interaction taken out, the study in r²SCAN traps a hole 0.50 eV from the valence-band top, at a charge of +1. Methods can differ by half an eV or more on such a carrier, even on one structure.", "The following capture's numbers are only for information, and aren't settled, since its level isn't. At a charge of +1 the defect can capture an electron from the conduction-band bottom, which frees 5.51 eV. The atoms then move, by 3.7 amu^½ Å in mass-weighted distance, and give 1.37 eV to phonons, so the emission peaks at 4.13 eV. Of that relaxation, 0.32 eV is the correction for the cell's size, mostly for the ions' polarisation beyond it. The motion and its forces are only those within the cell. By the forces that set off that motion, the phonons' mean energy is 44 meV, and so the Huang–Rhys factor is 31. That makes the band 0.58 eV wide at half its height in the cold, and 0.70 eV at 300 K. The two states' parabolas cross 3.1 eV up, which is the classical barrier to capture without light. Any error in DD-RSH-CAM's gap passes into these energies.", "The 4f electrons of Er are held in the core, so any band edge, level or trapping that they would bring is left out.", "The levels on the other site are only for information, and are from r²SCAN's energies in the first supercell, counted from HSE06's valence-band top. On Dy2 it costs 0.01 eV more in mid-gap, and has (+2/+1) unsettled at 0.25 eV; (+1/0) at 0.54 eV.", "In our tests on oxides of Zn, Cd or main-group metals, DD-RSH-CAM's gap was usually wider than the measured one, in nine of them by 0.7 eV on average. So this gap may be too wide, and levels may lie nearer one edge or both than is given.", "The search can miss holes that are trapped on separate anions, and the hybrid was given a further start for them only where its notes say so, on one choice of atoms. So a state with several holes may lie lower than any here, by some tenths of an eV or more, which would move or add levels on the valence band's side.", "This Er has its usual valence at a charge of 0, so at −2 the last electrons may be trapped on the host's atoms beside it.", "This Er has no valence electron left to give once the defect's charge is 0, so at +2 the further holes are on the host's atoms.", "Only the nearest neighbours are listed, so longer bonds may be left out."]}, "run_times": ["HSE06 single point, with a search for lower states, in our DFT code (80 atoms): 390 s on 8 vCPUs (AMD EPYC).", "HSE06 relaxation, with a search for lower states, in our DFT code, 5 runs (80 atoms): 262 to 1,558 s each on 8 vCPUs (AMD EPYC, Intel Xeon).", "HSE06 band edges of the host in our DFT code (40 atoms): 62 s on 16 vCPUs (AMD EPYC).", "HSE06 relaxation of the host's own cell in our DFT code (40 atoms): 125 s on 8 vCPUs (AMD EPYC).", "HSE06 band edges of the host in our DFT code (40 atoms): 200 s on 8 vCPUs (Intel Xeon).", "DD-RSH-CAM single point, with a search for lower states, in our DFT code, 2 runs (80 atoms): 252 to 574 s each on 8 vCPUs (AMD EPYC).", "DD-RSH-CAM relaxation, with a search for lower states, in our DFT code, 5 runs (80 atoms): 232 to 2,621 s each on 8 vCPUs (AMD EPYC, Intel Xeon).", "DD-RSH-CAM band edges of the host in our DFT code (40 atoms): 78 s on 16 vCPUs (AMD EPYC).", "DD-RSH-CAM relaxation of the host's own cell in our DFT code (40 atoms): 244 s on 8 vCPUs (AMD EPYC).", "DD-RSH-CAM band edges of the host in our DFT code (40 atoms): 572 s on 8 vCPUs (Intel Xeon).", "r²SCAN single point, with a search for lower states, in our DFT code, 3 runs (80 atoms): 53 to 64 s each on 8 vCPUs (AMD EPYC).", "r²SCAN single point of a reference in our DFT code, 2 runs (2 atoms): 4 to 5 s each on 8 vCPUs (AMD EPYC)."]}